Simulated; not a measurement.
{"formula": "RhPdGe2", "space_group": "P2_1/m", "property": "optical response and colour of a metal", "method": {"name": "r²SCAN", "program": "dft", "known_error": "In our tests on 21 metals, its reflectance near 633 nm missed the measured one by 4 percentage points in the median, but by 19 to 28 in copper, TiN and AuAl₂, and in an earlier test by 38 in VN."}, "notes": ["The spectrum is that of independent particles, without local fields or spin–orbit coupling. The free electrons' damping isn't calculated, but taken as 0.1 eV. The transitions between bands are smeared by 0.1 eV, and their lifetimes, which would smooth peaks and dips, are left out.", "A reflectance is a flat surface's at normal incidence, and the colour is that of its mirror reflection in daylight. They and ε are means over polarisations. The film is free-standing and has that mean ε, and the sunlight is AM1.5G. The sphere is far smaller than the wavelength, and a value for a range is a mean over photon energy.", "The lowest plasmon is taken as the first energy at which ε₁ rises through zero with an ε₂ under 2, or under 5 if that zero is sharp. The strongest peak of energy loss can lie far higher. Over 8 eV ε₁ often grazes zero, so the plasmon can be many eV wide, and another zero could have counted. Its energy hasn't been tested against measurement."], "structure": {"cell": {"a": 5.637, "b": 3.508, "c": 6.315, "beta": 90.48}, "sites": [["Rh", "2e", 0.002, 0.25, 0.3033], ["Pd", "2e", 0.5028, 0.25, 0.1963], ["Ge", "2e", 0.1758, 0.25, 0.9252], ["Ge", "2e", 0.7011, 0.25, 0.5767]], "relaxed_in": "r²SCAN", "starting_structure": "a calculated one from the Open Quantum Materials Database"}, "values": {"unscreened_plasma_energy_of_free_electrons_eV": 3.75, "least_unscreened_plasma_energy_over_polarisations_eV": 2.72, "polarisation_of_plasmon_and_onset": "in the direction in which the crystal conducts best", "lowest_plasmon_eV": 18.77, "interband_onset_eV": null, "reflectance_percent": {"450 nm": 49, "550 nm": 51, "633 nm": 50, "650 nm": 50}, "permittivity_at_633_nm": {"ε1": 7.8, "ε2": 20}, "interband_ε2": {"0.5 eV": 29, "0.75 eV": 18, "1 eV": 21, "1.25 eV": 24, "1.5 eV": 24, "2 eV": 20, "3 eV": 16, "5 eV": 11}, "colour_CIELAB": {"L*": 77, "a*": -1, "b*": 2, "C*": 2}, "sunlight_absorbed_by_an_opaque_piece_percent": 48, "daylight_through_a_10_nm_film_percent": 23, "width_of_hyperbolic_range_eV": 0.0, "absorption_of_a_small_sphere_in_water_um2_per_um3": {"400 to 700 nm": 12, "700 to 1350 nm": 4.5}, "mean_interband_ε2_from_800_to_2500_nm": 22}, "ground_state": {"method": "r²SCAN", "program": "dft", "energy_above_hull_meV_per_atom": 0, "magnetic_order": "none"}, "notes_on_the_results": {"notes": ["The free electrons' plasma energy is 3.75 eV (5.0 along b, 3.2 along a and 2.7 along c). The plasmon is given for light polarised in the direction in which the crystal conducts best. That polarisation's ε₁ first rises through zero at 1.12 eV, but with an ε₂ of 25 that is too damped to count as a plasmon. The lowest zero that is sharp, or has little loss, is the plasmon at 18.77 eV.", "Up to 8 eV, the mean ε₂ of the transitions between bands has a local peak of 25 at 1.4 eV. For light polarised in the direction in which the crystal conducts best, the ε₂ of the transitions between bands is already over 1 at 0.3 eV, the lowest energy that is looked at, so no onset is given. A clear window, in which it stays under 1 just above the plasmon, is looked for only where the plasmon lies under 5 eV.", "At 633 nm, depending on the polarisation, the reflectance runs from 45 to 54%, a contrast of 9 points.", "The absorption of a small sphere of it in water has no strong, clear peak between 0.5 and 5 eV, but rises to 47 μm² per μm³ by 5 eV. The sphere's plasmon needs ε₁ near −3.5 and a small ε₂.", "From 4.41 eV to 5.20 eV, ε₁ is negative for one polarisation and positive for another, and that is the widest of several such stretches. But to count as hyperbolic it has to be larger in size than ε₂ in both, and no such range is 0.05 eV wide. Within that stretch it comes nearest at 4.63 eV, where ε is −1.2 + 13i at 29° from a and 1.2 + 13i at 29° from c."]}, "run_times": {"this_property": ["r²SCAN single point with independent-particle optics (8 atoms, 450 k-points, 225-point k-mesh for the optics, 123 bands, k·p interpolation between the k-points): 89 s on 4 vCPUs (Intel Xeon)."]}}